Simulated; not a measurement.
{"series": "Ions by the loss of OH from Si(OH)X, in the gas", "what_changes": "the ligand X", "about": "These values are gathered from the members' own records, and the series may have further members that aren't given here. A pair of members is compared in the methods that have both. The methods disagree on it if two put it in opposite orders, each by more than any stated margin, and it's otherwise too close to tell if one is within that margin. Signs are counted likewise. A percentage is null where the mean size is within the margin. Agreement between methods doesn't show that they're right.", "quantities": [{"quantity": "the threshold at 0 K of dissociative attachment, with the electron on what is lost, in eV", "methods_and_checks": ["A threshold is the least energy that an electron has to bring for the parts at rest, with no barrier or resonance calculated, and a negative one means that the step gives out energy. Single points in PySCF, in a triple-zeta basis with diffuse functions (quadruple zeta for CCSD(T)), on ωB97X-D3(BJ) structures, with a shared spin–orbit shift and, unless the value is vertical, zero-point energy. A member may never have been made. Each ion has the lowest form that any start reached. Other isomers weren't searched for, and may lie lower. Thresholds of attachment aren't checked against measurements."], "members": [{"member": "e⁻ + SiH(OH) → SiH + OH⁻ (X = H)", "ωB97M-V": 3.47, "PBE0-D3(BJ)": 3.37, "r²SCAN-D4": 3.37, "B2GP-PLYP-D3(BJ)": 3.34, "CCSD(T)": 3.35}, {"member": "e⁻ + SiMe(OH) → SiMe + OH⁻ (X = Me)", "ωB97M-V": 3.59, "PBE0-D3(BJ)": 3.48, "r²SCAN-D4": 3.47, "B2GP-PLYP-D3(BJ)": 3.46, "CCSD(T)": 3.47}, {"member": "e⁻ + SiF(OH) → SiF + OH⁻ (X = F)", "ωB97M-V": 3.85, "PBE0-D3(BJ)": 3.74, "r²SCAN-D4": 3.75, "B2GP-PLYP-D3(BJ)": 3.72, "CCSD(T)": 3.73}, {"member": "e⁻ + SiCl(OH) → SiCl + OH⁻ (X = Cl)", "ωB97M-V": 3.67, "PBE0-D3(BJ)": 3.55, "r²SCAN-D4": 3.54, "B2GP-PLYP-D3(BJ)": 3.52, "CCSD(T)": 3.53}, {"member": "e⁻ + Si(NMe2)(OH) → Si(NMe2) + OH⁻ (X = NMe2, dimethylamido)", "ωB97M-V": 3.5, "PBE0-D3(BJ)": 3.37, "r²SCAN-D4": 3.35, "B2GP-PLYP-D3(BJ)": 3.36, "CCSD(T)": 3.36}, {"member": "e⁻ + Si(OH)2 → Si(OH) + OH⁻ (X = OH, hydroxo)", "ωB97M-V": 3.71, "PBE0-D3(BJ)": 3.6, "r²SCAN-D4": 3.6, "B2GP-PLYP-D3(BJ)": 3.58, "CCSD(T)": 3.6}, {"member": "e⁻ + Si(OH)(OEt) → Si(OEt) + OH⁻ (X = OEt, ethoxo)", "ωB97M-V": 3.67, "PBE0-D3(BJ)": 3.55, "r²SCAN-D4": 3.55, "B2GP-PLYP-D3(BJ)": 3.53, "CCSD(T)": 3.55}, {"member": "e⁻ + Si(OH)(OtBu) → Si(OtBu) + OH⁻ (X = OtBu, tert-butoxo)", "ωB97M-V": 3.66, "PBE0-D3(BJ)": 3.53, "r²SCAN-D4": 3.53, "B2GP-PLYP-D3(BJ)": 3.53, "CCSD(T)": 3.55}], "agreement": {"margin": 0.05, "all methods": {"on_each_member's_sign": {"agree": 8, "disagree": 0}, "on_each_pair's_order": {"agree": 20, "disagree": 0, "too_close_to_tell": 8}}, "PBE0-D3(BJ) against ωB97M-V": {"on_each_member's_sign": {"agree": 8, "disagree": 0}, "on_each_pair's_order": {"agree": 20, "disagree": 0, "too_close_to_tell": 8}, "mean_difference": -0.116, "mean_absolute_difference_as_percent_of_the_mean_size": 3.2, "mean_absolute_difference_in_changes_between_members_as_percent_of_their_mean_size": 8.8}, "r²SCAN-D4 against ωB97M-V": {"on_each_member's_sign": {"agree": 8, "disagree": 0}, "on_each_pair's_order": {"agree": 21, "disagree": 0, "too_close_to_tell": 7}, "mean_difference": -0.12, "mean_absolute_difference_as_percent_of_the_mean_size": 3.3, "mean_absolute_difference_in_changes_between_members_as_percent_of_their_mean_size": 14.1}, "B2GP-PLYP-D3(BJ) against ωB97M-V": {"on_each_member's_sign": {"agree": 8, "disagree": 0}, "on_each_pair's_order": {"agree": 21, "disagree": 0, "too_close_to_tell": 7}, "mean_difference": -0.135, "mean_absolute_difference_as_percent_of_the_mean_size": 3.7, "mean_absolute_difference_in_changes_between_members_as_percent_of_their_mean_size": 5.6}, "CCSD(T) against ωB97M-V": {"on_each_member's_sign": {"agree": 8, "disagree": 0}, "on_each_pair's_order": {"agree": 21, "disagree": 0, "too_close_to_tell": 7}, "mean_difference": -0.123, "mean_absolute_difference_as_percent_of_the_mean_size": 3.4, "mean_absolute_difference_in_changes_between_members_as_percent_of_their_mean_size": 9.1}}}, {"quantity": "the threshold at 0 K of dissociative ionisation, in eV", "methods_and_checks": ["A threshold is the least energy that an electron has to bring for the parts at rest, with no barrier or resonance calculated, and a negative one means that the step gives out energy. Single points in PySCF, in a triple-zeta basis with diffuse functions (quadruple zeta for CCSD(T)), on ωB97X-D3(BJ) structures, with a shared spin–orbit shift and, unless the value is vertical, zero-point energy. A member may never have been made. Each ion has the lowest form that any start reached. Other isomers weren't searched for, and may lie lower. The check that follows covers only the members that are marked as within it. On 16 measured thresholds of dissociative ionisation (of halomethanes, three hydrides and three carbonyls), ωB97M-V is off by a mean of 0.25 eV (2.1%), which passes the limit of 3% that was set beforehand, as do its trends."], "members": [{"member": "e⁻ + SiH(OH) → SiH⁺ + OH + 2 e⁻ (X = H)", "ωB97M-V": 12.9, "PBE0-D3(BJ)": 13.03, "r²SCAN-D4": 13.18, "B2GP-PLYP-D3(BJ)": 12.94, "CCSD(T)": 13.04}, {"member": "e⁻ + SiMe(OH) → SiMe⁺ + OH + 2 e⁻ (X = Me)", "ωB97M-V": 12.08, "PBE0-D3(BJ)": 12.15, "r²SCAN-D4": 12.26, "B2GP-PLYP-D3(BJ)": 12.15, "CCSD(T)": 12.26}, {"member": "e⁻ + SiF(OH) → SiF⁺ + OH + 2 e⁻ (X = F)", "ωB97M-V": 12.72, "PBE0-D3(BJ)": 12.84, "r²SCAN-D4": 12.92, "B2GP-PLYP-D3(BJ)": 12.79, "CCSD(T)": 12.87}, {"member": "e⁻ + SiCl(OH) → SiCl⁺ + OH + 2 e⁻ (X = Cl)", "ωB97M-V": 12.49, "PBE0-D3(BJ)": 12.57, "r²SCAN-D4": 12.63, "B2GP-PLYP-D3(BJ)": 12.54, "CCSD(T)": 12.61}, {"member": "e⁻ + Si(NMe2)(OH) → Si(NMe2)⁺ + OH + 2 e⁻ (X = NMe2, dimethylamido)", "ωB97M-V": 11.44, "PBE0-D3(BJ)": 11.48, "r²SCAN-D4": 11.55, "B2GP-PLYP-D3(BJ)": 11.44, "CCSD(T)": 11.54}, {"member": "e⁻ + Si(OH)2 → Si(OH)⁺ + OH + 2 e⁻ (X = OH, hydroxo)", "ωB97M-V": 11.84, "PBE0-D3(BJ)": 11.95, "r²SCAN-D4": 12.02, "B2GP-PLYP-D3(BJ)": 11.9, "CCSD(T)": 12.0}, {"member": "e⁻ + Si(OH)(OEt) → Si(OEt)⁺ + OH + 2 e⁻ (X = OEt, ethoxo)", "ωB97M-V": 11.29, "PBE0-D3(BJ)": 11.35, "r²SCAN-D4": 11.4, "B2GP-PLYP-D3(BJ)": 11.3, "CCSD(T)": 11.42}, {"member": "e⁻ + Si(OH)(OtBu) → Si(OtBu)⁺ + OH + 2 e⁻ (X = OtBu, tert-butoxo)", "ωB97M-V": 11.05, "PBE0-D3(BJ)": 11.09, "r²SCAN-D4": 11.13, "B2GP-PLYP-D3(BJ)": 11.05, "CCSD(T)": 11.19}], "agreement": {"margin": 0.05, "all methods": {"on_each_member's_sign": {"agree": 8, "disagree": 0}, "on_each_pair's_order": {"agree": 28, "disagree": 0}}, "PBE0-D3(BJ) against ωB97M-V": {"on_each_member's_sign": {"agree": 8, "disagree": 0}, "on_each_pair's_order": {"agree": 28, "disagree": 0}, "mean_difference": 0.0812, "mean_absolute_difference_as_percent_of_the_mean_size": 0.7, "mean_absolute_difference_in_changes_between_members_as_percent_of_their_mean_size": 5.1}, "r²SCAN-D4 against ωB97M-V": {"on_each_member's_sign": {"agree": 8, "disagree": 0}, "on_each_pair's_order": {"agree": 28, "disagree": 0}, "mean_difference": 0.16, "mean_absolute_difference_as_percent_of_the_mean_size": 1.3, "mean_absolute_difference_in_changes_between_members_as_percent_of_their_mean_size": 8.9}, "B2GP-PLYP-D3(BJ) against ωB97M-V": {"on_each_member's_sign": {"agree": 8, "disagree": 0}, "on_each_pair's_order": {"agree": 28, "disagree": 0}, "mean_difference": 0.0375, "mean_absolute_difference_as_percent_of_the_mean_size": 0.3, "mean_absolute_difference_in_changes_between_members_as_percent_of_their_mean_size": 4.3}, "CCSD(T) against ωB97M-V": {"on_each_member's_sign": {"agree": 8, "disagree": 0}, "on_each_pair's_order": {"agree": 28, "disagree": 0}, "mean_difference": 0.14, "mean_absolute_difference_as_percent_of_the_mean_size": 1.2, "mean_absolute_difference_in_changes_between_members_as_percent_of_their_mean_size": 3.5}}}, {"quantity": "the threshold at 0 K of dissociative attachment, with the electron on what remains, in eV", "methods_and_checks": ["A threshold is the least energy that an electron has to bring for the parts at rest, with no barrier or resonance calculated, and a negative one means that the step gives out energy. Single points in PySCF, in a triple-zeta basis with diffuse functions (quadruple zeta for CCSD(T)), on ωB97X-D3(BJ) structures, with a shared spin–orbit shift and, unless the value is vertical, zero-point energy. A member may never have been made. Each ion has the lowest form that any start reached. Other isomers weren't searched for, and may lie lower. Thresholds of attachment aren't checked against measurements."], "members": [{"member": "e⁻ + SiH(OH) → SiH⁻ + OH (X = H)", "ωB97M-V": 4.04, "PBE0-D3(BJ)": 3.61, "r²SCAN-D4": 3.52, "B2GP-PLYP-D3(BJ)": 3.93, "CCSD(T)": 3.88}, {"member": "e⁻ + SiMe(OH) → SiMe⁻ + OH (X = Me)", "ωB97M-V": 4.6, "PBE0-D3(BJ)": 4.15, "r²SCAN-D4": 4.08, "B2GP-PLYP-D3(BJ)": 4.45, "CCSD(T)": 4.41}, {"member": "e⁻ + SiF(OH) → SiF⁻ + OH (X = F)", "ωB97M-V": 4.82, "PBE0-D3(BJ)": 4.37, "r²SCAN-D4": 4.33, "B2GP-PLYP-D3(BJ)": 4.68, "CCSD(T)": 4.68}, {"member": "e⁻ + SiCl(OH) → SiCl⁻ + OH (X = Cl)", "ωB97M-V": 4.26, "PBE0-D3(BJ)": 3.82, "r²SCAN-D4": 3.78, "B2GP-PLYP-D3(BJ)": 4.1, "CCSD(T)": 4.08}, {"member": "e⁻ + Si(NMe2)(OH) → Si(NMe2)⁻ + OH (X = NMe2, dimethylamido)", "note": "The singlet of Si(NMe2)⁻ lies too close to its triplet to be sure of its spin.", "ωB97M-V": 5.15, "PBE0-D3(BJ)": 4.71, "r²SCAN-D4": 4.67, "B2GP-PLYP-D3(BJ)": 5.03, "CCSD(T)": 5.0}, {"member": "e⁻ + Si(OH)2 → Si(OH)⁻ + OH (X = OH, hydroxo)", "ωB97M-V": 5.1, "PBE0-D3(BJ)": 4.67, "r²SCAN-D4": 4.63, "B2GP-PLYP-D3(BJ)": 4.98, "CCSD(T)": 4.96}, {"member": "e⁻ + Si(OH)(OEt) → Si(OEt)⁻ + OH (X = OEt, ethoxo)", "ωB97M-V": 5.03, "PBE0-D3(BJ)": 4.58, "r²SCAN-D4": 4.54, "B2GP-PLYP-D3(BJ)": 4.91, "CCSD(T)": 4.89}, {"member": "e⁻ + Si(OH)(OtBu) → Si(OtBu)⁻ + OH (X = OtBu, tert-butoxo)", "ωB97M-V": 5.06, "PBE0-D3(BJ)": 4.6, "r²SCAN-D4": 4.56, "B2GP-PLYP-D3(BJ)": 4.93, "CCSD(T)": 4.91}], "agreement": {"margin": 0.05, "all methods": {"on_each_member's_sign": {"agree": 8, "disagree": 0}, "on_each_pair's_order": {"agree": 25, "disagree": 0, "too_close_to_tell": 3}}, "PBE0-D3(BJ) against ωB97M-V": {"on_each_member's_sign": {"agree": 8, "disagree": 0}, "on_each_pair's_order": {"agree": 25, "disagree": 0, "too_close_to_tell": 3}, "mean_difference": -0.444, "mean_absolute_difference_as_percent_of_the_mean_size": 9.3, "mean_absolute_difference_in_changes_between_members_as_percent_of_their_mean_size": 2.6}, "r²SCAN-D4 against ωB97M-V": {"on_each_member's_sign": {"agree": 8, "disagree": 0}, "on_each_pair's_order": {"agree": 25, "disagree": 0, "too_close_to_tell": 3}, "mean_difference": -0.494, "mean_absolute_difference_as_percent_of_the_mean_size": 10.4, "mean_absolute_difference_in_changes_between_members_as_percent_of_their_mean_size": 4.5}, "B2GP-PLYP-D3(BJ) against ωB97M-V": {"on_each_member's_sign": {"agree": 8, "disagree": 0}, "on_each_pair's_order": {"agree": 25, "disagree": 0, "too_close_to_tell": 3}, "mean_difference": -0.131, "mean_absolute_difference_as_percent_of_the_mean_size": 2.8, "mean_absolute_difference_in_changes_between_members_as_percent_of_their_mean_size": 4.2}, "CCSD(T) against ωB97M-V": {"on_each_member's_sign": {"agree": 8, "disagree": 0}, "on_each_pair's_order": {"agree": 25, "disagree": 0, "too_close_to_tell": 3}, "mean_difference": -0.156, "mean_absolute_difference_as_percent_of_the_mean_size": 3.3, "mean_absolute_difference_in_changes_between_members_as_percent_of_their_mean_size": 4.5}}}]}